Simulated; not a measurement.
{"formula": "Zr2CoAu", "space_group": "P4/mmm", "property": "orbital make-up of the electronic states", "method": {"name": "r²SCAN, with Löwdin's projections of the states", "program": "our DFT code", "known_error": "In our tests on 61 crystals, our DFT code and VASP agreed within 0.05 eV on a centre and 1 point on a share nine times in ten, but another choice of orbitals often changes a share by 10 to 60% of itself, and typically moves a centre by 0.1 eV, or by 0.3 for an early metal's d and 0.7 for a metal's p."}, "notes": ["Our DFT code projects the states on free atoms' orbitals, made orthogonal by Löwdin's method, and our own script averages over energy, so counts and shares are approximate.", "A shell's centre is the mean energy of the middle 80% of its filled states, over all its element's atoms, and its marks are the means around their 10% and 90% points. Its count includes its share of the bonds, so a formally empty shell has one too.", "Energies are from the Fermi level, and states are counted down to −12 eV, or −17 for Zr 4d. A shell may have gaps between its marks, so its centre is a mean and needn't be a level. Weight in a distant band can pull a mark far out, and the centre too.", "Densities of states are of both spins, and are converged to about 5%, except beside narrow peaks and in dips. Those at the Fermi level are averaged over about 0.1 eV, so beside a steep edge they take in its tail.", "The rest of the states lies in shells that aren't named, such as most elements' outer s, or in no orbital, as between the atoms. Most metals' empty p shells aren't projected on, so their neighbours' counts and shares take in part of that weight.", "These states are calculated without spin–orbit coupling, which would split Au 5d.", "The remaining notes are on the crystal's structure and ground state.", "r²SCAN puts the magnetic metals Cr, Fe and Co too low in energy beside many of their compounds, so one that has been made can seem unstable, most of all where that element is among its competing phases.", "r²SCAN can give a metal moments that are too large, or that the real one lacks, and can choose the wrong order."], "values": {"filled_shells": {"Zr 4d": {"electrons_per_atom": 3.2, "centre_eV": -2.23, "lower_mark_eV": -5.3, "upper_mark_eV": -0.3}, "Co 3d": {"electrons_per_atom": 7.7, "centre_eV": -2.59, "lower_mark_eV": -3.8, "upper_mark_eV": -1.4}, "Au 5d": {"electrons_per_atom": 9.5, "centre_eV": -5.28, "lower_mark_eV": -6.0, "upper_mark_eV": -3.7}}, "states_at_the_fermi_level_per_eV_per_atom": 0.81, "mean_states_per_eV_per_atom_in_ranges_from_the_fermi_level": {"−1.5 to 0 eV": 0.67, "−0.3 to 0 eV": 0.89, "0 to 0.3 eV": 0.75, "0 to 1.5 eV": 0.97}, "shares_at_the_fermi_level_percent": {"Zr 4d": 72, "Co 3d": 8, "Au 5d": 5, "the rest": 15}, "states_at_the_fermi_level_per_eV_per_atom_of_its_element": {"Zr 4d": 1.17, "Co 3d": 0.27, "Au 5d": 0.15}}, "structure": {"cell": {"a": 3.233, "c": 6.993}, "sites": [["Zr", "2g", 0, 0, 0.2283], ["Co", "1c", 0.5, 0.5, 0], ["Au", "1d", 0.5, 0.5, 0.5]], "relaxed_in": "r²SCAN", "starting_structure": "a calculated one from the Alexandria database"}, "ground_state": {"method": "r²SCAN", "program": "our DFT code", "energy_above_hull_meV_per_atom": 57, "magnetic_order": "antiferromagnetic"}, "notes_on_the_results": {"notes": ["Within 1.5 eV of the Fermi level the density of states, per eV and atom and averaged over about 0.1 eV, is highest (1.47) at +1.30 eV. Within 1.5 eV of the Fermi level it is lowest (0.46) at −0.85 eV.", "The remaining notes are on the crystal's structure and ground state.", "The crystal's relaxation began in space group P2/m with 4 atoms in the primitive cell, and ended within 0.03 Å of the higher symmetry of space group P4/mmm."]}, "run_times": {"this_property": ["Our DFT code, r²SCAN single point with density of states (8 atoms, 363 k-points, 2,000-point k-mesh for the density of states, spin-polarised): 28 s on 16 vCPUs (Intel Xeon)."]}}